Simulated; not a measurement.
{"property": "cleavage", "host": "Pt3Ti", "host_structure": "L1₂", "plane": "(1 1 1)", "series": ["The cleavage of L1₂ Pt3Ti", "The cleavage of L1₂ crystals on (1 1 1)"], "definition": "The work of separation is the energy to part the crystal at a cut, per unit area, and so is the sum of the two new faces' energies. The rigid one moves the two sides apart with no atom relaxed, and the traction is its slope with the opening. The cut is the one with the lowest relaxed work that was found in the plane's own cell, and the lowest work also counts any wider cell that was searched. Griffith's toughness is the stress intensity at which a sharp mode-I crack on this plane releases the lowest work, by anisotropic elasticity in plane strain. It is given as a range over the directions of the crack's front. It leaves out lattice trapping and plastic flow, so a ductile metal's real toughness is far higher. The z axis is the plane's normal, so a slab's upper face is (1 1 1).", "method": "r²SCAN in VASP 6.6.1 (a patched build), on 28 atoms that are 15.8 Å thick, in a cell of 5.54 × 5.54 Å at 60°, with about 12.5 Å of vacuum once they're apart. The learned potential PET-MAD ranked 4 cuts of the plane's own cell, and searched the lowest for other forms, in 38 relaxations from shakes and bursts of heat. It searched 1 doubled cell likewise, for reconstructions and stepped cuts, in 129 more. r²SCAN then relaxed the starts that are listed, and every value and structure here is DFT's. No atom was added or removed, and a reconstruction of a longer period would be missed. Proposed forms in which a layer peels off were left out, since in a metastable crystal they begin another phase. So were clean faces on which the search's heat or hard shakes had put an atom on another element's site, or sunk one metal below another, which takes diffusion. The slab's middle, with 4 of its atoms, was held as in the crystal. The rest was relaxed on 27 k-points, and the energy is on 75 k-points, with Methfessel–Paxton smearing of 0.2 eV and, where its faces differ, a dipole correction. A relaxation had that only if the slab has a gap and its two vacuum levels differ by over 1 eV. The closed cell has the same points in the plane, and its cut was opened by lengthening its third vector, with fewer points along that as it opens, which can move the curve's tail by up to 3% of the work. All values are from plane waves to 600 eV and the PAW datasets Pt_sv_GW and Ti_sv_GW. Stresses were corrected for the basis's Pulay stress. Moments, parallel on each face, were tried on any d elements among the atoms that lose bonds. A magnetic state is given if it's over 4 meV lower, so where moments are just setting in, a traction can be too high by a few per cent of the peak. PBEsol, RPBE and r²SCAN+rVV10 repeated the key energies, and the traction at r²SCAN's peak, as single points on its structures, strained to their own lattices, but for r²SCAN+rVV10, which is on r²SCAN's. The other functionals had the starting moments of r²SCAN's magnetic states, and tried no others. Bader's charges are from critic2. Neighbours are listed out to 3.38 Å, or to 1.22 times the nearest one's distance if that is more, and gaps are those on the k-mesh. There is no spin–orbit coupling, zero-point motion or temperature.", "known_errors": "The main method missed its check against published measurements, most of them taken from abstracts or at second hand: Griffith's toughness was off by 64% (1.3 MPa√m) at the median of 12 measured planes of metallic crystals, and too low in 9, as plastic flow adds to the real one, and the order was right in 60% of the pairs whose measurements differ by over 30%. The plane of lowest toughness was one that is seen to cleave most readily in 36 of 47 crystals. In a sample of planes, a finer k-mesh or a thicker slab moved the work by under 1%, but by 3% where a face reconstructs deeply. Single points in a second code, our DFT code, on the same structures gave most works within 2%, and all within about 4%. With dispersion a slab still attracts its images: twice the vacuum raised such functionals' works by up to 0.013 J/m², which is 3% of a layered crystal's. A harder search of the wider cells was then added wherever a wider form competes, except in metallic elements, but such a plane may have a still lower one. The traction is that of the cut of the lowest rigid work, and on the learned potential another cut's peak is over 10% lower in 4% of planes.", "rigid_work_of_separation_J_per_m2": {"r2SCAN": 4.0, "PBEsol": 4.24, "RPBE": 3.21, "r2SCAN+rVV10": 4.72}, "relaxed_work_of_separation_J_per_m2": {"r2SCAN": 3.67, "PBEsol": 3.96, "RPBE": 2.91, "r2SCAN+rVV10": 4.4}, "agreement_on_the_lowest_work": "The methods span 1.49 J/m², or 40% of their mean size.", "peak_traction_GPa": {"r2SCAN": 30.6, "PBEsol": 32.5, "RPBE": 26.1, "r2SCAN+rVV10": 32.8}, "agreement_on_the_traction": "The methods span 6.7 GPa, or 22% of their mean size.", "opening_at_the_peak_r2SCAN_ang": 0.5, "Griffith_toughness_r2SCAN_MPa_sqrt_m": [1.13, 1.14], "stiffness_along_the_normal_r2SCAN_GPa": 453, "cut": {"bonds_broken_in_the_cell": "6 Pt–Ti of 2.77 Å, 6 Pt–Pt of 2.77 Å", "outermost_atoms": "3 Pt + 1 Ti on both faces", "gap_between_its_atomic_planes_ang": 2.26, "bonds_broken_per_nm2": 45.1, "rigid_work_per_broken_bond_r2SCAN_eV": 0.55}, "perfect_crystal_r2SCAN": {"space_group": "Pm-3m (221)", "conventional_cell_to_which_the_indices_refer": {"a_ang": 3.921}, "atoms": [{"element": "Pt", "neighbours_ang": "8 Pt at 2.772, 4 Ti at 2.772", "bader_charge_e": -0.56}, {"element": "Ti", "neighbours_ang": "12 Pt at 2.772", "bader_charge_e": 1.68}]}, "rigid_opening_r2SCAN": {"columns": ["opening_ang", "energy_J_per_m2", "traction_GPa"], "rows": ["0 | 0.0 | 0.04", "0.15 | 0.15 | 18.2", "0.3 | 0.504 | 27.2", "0.45 | 0.946 | 30.4", "0.5 | 1.1 | 30.6", "0.6 | 1.407 | 30.1", "0.8 | 1.985 | 27.0", "1.05 | 2.597 | 21.3", "1.4 | 3.196 | 12.9", "1.9 | 3.629 | 5.57", "2.6 | 3.865 | 1.92", "3.6 | 3.968 | 0.41", "apart | 3.998 | –"]}, "starts_on_the_coarser_mesh_r2SCAN": [{"start": "the rigid cut", "work_J_per_m2": 3.67, "ended": "as the one given"}, {"start": "a shake of the best", "work_J_per_m2": 3.67}], "relaxed_slab_r2SCAN": {"work_function_eV": 5.26, "outermost_atoms_of_either_face": [{"element": "Pt", "depth_ang": 0.0, "moved_outwards_ang": 0.01, "moved_sideways_ang": 0.03, "neighbours_ang": "1 Ti at 2.582, 2 Pt at 2.717, 2 Ti at 2.776, 2 Pt at 2.810, 2 Pt at 2.827", "bader_charge_e": -0.6}, {"element": "Ti", "depth_ang": 0.15, "moved_outwards_ang": -0.13, "moved_sideways_ang": 0.0, "neighbours_ang": "3 Pt at 2.689, 6 Pt at 2.776", "bader_charge_e": 1.62}, {"element": "Ti", "depth_ang": 2.05, "moved_outwards_ang": 0.23, "moved_sideways_ang": 0.0, "neighbours_ang": "3 Pt at 2.582, 6 Pt at 2.784, 3 Pt at 2.973", "bader_charge_e": 1.69}, {"element": "Pt", "depth_ang": 2.3, "moved_outwards_ang": -0.02, "moved_sideways_ang": 0.01, "neighbours_ang": "1 Ti at 2.689, 4 Pt at 2.762, 1 Ti at 2.762, 2 Ti at 2.784, 2 Pt at 2.784, 2 Pt at 2.810", "bader_charge_e": -0.55}], "structure": {"cell_ang": [[5.545, 0.0, 0.0], [2.772, 4.802, 0.0], [0.0, 0.0, 26.1]], "atoms_ang": ["Pt 1.414 -0.816 6.238", "Pt 0.000 1.632 6.238", "Pt -1.414 -0.816 6.238", "Ti 2.772 1.601 6.383", "Pt 4.164 0.797 8.538", "Pt 2.772 3.208 8.538", "Pt 1.380 0.797 8.538", "Ti 5.545 3.201 8.288", "Pt 6.934 2.399 10.791", "Pt 5.545 4.805 10.791", "Pt 4.155 2.399 10.791", "Ti 8.317 4.802 10.794", "Pt 9.703 4.001 13.041", "Pt 8.317 6.402 13.041", "Pt 6.931 4.001 13.041", "Ti 11.089 6.402 13.041", "Pt 12.472 5.604 15.290", "Pt 11.089 7.999 15.290", "Pt 9.706 5.604 15.290", "Ti 13.861 8.003 15.287", "Pt 15.241 7.206 17.543", "Pt 13.861 9.596 17.543", "Pt 12.481 7.206 17.543", "Ti 16.634 9.603 17.793", "Pt 17.992 8.819 19.844", "Pt 16.634 11.172 19.844", "Pt 15.275 8.819 19.844", "Ti 19.406 11.204 19.699"]}}, "run_times": ["r²SCAN relaxation of the crystal, in VASP (4 atoms): 459 s on 16 vCPUs (AMD EPYC).", "a search of cuts and their faces on the learned potential PET-MAD (28 atoms): 167 s on 16 vCPUs (AMD EPYC).", "r²SCAN relaxation of a slab, in VASP (28 atoms): 1,406 s on 32 vCPUs (AMD EPYC).", "r²SCAN trial of moments, in VASP (28 atoms): 1,294 s on 32 vCPUs (Intel Xeon).", "r²SCAN relaxation of a slab, from a shake, in VASP (28 atoms): 3,654 s on 32 vCPUs (Intel Xeon).", "r²SCAN single point of the closed cell, in VASP (28 atoms): 1,166 s on 32 vCPUs (AMD EPYC).", "r²SCAN single point of a slab, in VASP, 2 runs (28 atoms): 617 to 2,104 s each on 32 vCPUs (AMD EPYC, Intel Xeon).", "r²SCAN single point of a partly opened cut, in VASP, 11 runs (28 atoms): 819 to 1,509 s each on 32 vCPUs (AMD EPYC, Intel Xeon).", "PBEsol relaxation of the crystal, in VASP (4 atoms): 91 s on 16 vCPUs (AMD EPYC).", "PBEsol single point of the closed cell, in VASP (28 atoms): 1,983 s on 32 vCPUs (AMD EPYC).", "PBEsol single point of a slab, in VASP, 2 runs (28 atoms): 507 to 535 s each on 32 vCPUs (AMD EPYC).", "PBEsol single point of a partly opened cut, in VASP (28 atoms): 525 s on 32 vCPUs (AMD EPYC).", "RPBE relaxation of the crystal, in VASP (4 atoms): 61 s on 16 vCPUs (Intel Xeon).", "RPBE single point of the closed cell, in VASP (28 atoms): 1,307 s on 32 vCPUs (AMD EPYC).", "RPBE single point of a slab, in VASP, 2 runs (28 atoms): 587 to 722 s each on 32 vCPUs (AMD EPYC).", "RPBE single point of a partly opened cut, in VASP (28 atoms): 1,110 s on 32 vCPUs (AMD EPYC).", "r²SCAN+rVV10 single point of the closed cell, in VASP (28 atoms): 1,013 s on 32 vCPUs (AMD EPYC).", "r²SCAN+rVV10 single point of a slab, in VASP, 2 runs (28 atoms): 779 to 1,012 s each on 32 vCPUs (AMD EPYC, Intel Xeon).", "r²SCAN+rVV10 single point of a partly opened cut, in VASP (28 atoms): 774 s on 32 vCPUs (AMD EPYC).", "a search of faces in a wider cell on the learned potential PET-MAD (56 atoms): 789 s on 16 vCPUs (AMD EPYC).", "r²SCAN phonons and stiffness of the unstrained crystal, in VASP (32 atoms): 5,452 s on 32 vCPUs (AMD EPYC)."]}